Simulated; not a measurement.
{"formula": "Fe2CrO5", "space_group": "Cmcm", "property": "relaxed structure and formation energy", "method": {"name": "r²SCAN+U (U = 2.5 eV on Fe and 1 eV on Cr)", "program": "dft", "known_error": "On oxides and halides with a U in our tests, it missed measured formation enthalpies by 0.03 eV per atom and volumes by 1% on average. Its competing phases and elements may have used any of our builds. Put on one zero, their energies agreed within 0.13 meV per atom in nine of ten, but about one magnetic run in fifty ended in another state."}, "notes": ["A learned potential took the relaxation's first steps, and DFT finished it. No distortion of lower symmetry was looked for, except any that an order of spins or orbitals brings, so the crystal may be unstable against one.", "The hull is built from a list of measured and predicted phases of these elements, in the same method. Most of those were relaxed by a learned potential and then loosely by DFT, which in a few left the potential's cell as it was.", "The energies of the metals with a U, and of O₂, F₂ and Cl₂, each have a shift that is fitted to measured formation enthalpies.", "A label such as O1 counts that element's sites, in the structure's order.", "The formation energy is relative to Fe's fitted energy, Cr's fitted energy and O₂'s fitted energy.", "The relaxed crystal is itself among the listed phases, one from the Materials Project.", "Its gap is called direct or indirect in the zone of the magnetic cell, which is twice as large as the crystal's primitive cell and folds its bands.", "In our tests on oxides, the gap in r²SCAN with a U missed measured ones by 0.5 eV on average, and was about as often too wide as too narrow.", "r²SCAN+U can choose the wrong magnetic order, or give one to a crystal that really has none."], "caution": "Some of these results are doubtful; see the notes after them.", "structure": {"cell": {"a": 3.676, "b": 9.855, "c": 9.818}, "sites": [["Fe", "8f", 0, 0.1394, 0.0647], ["Cr", "4c", 0, 0.8213, 0.25], ["O", "4c", 0, 0.257, 0.25], ["O", "8f", 0, 0.0499, 0.6188], ["O", "8f", 0, 0.3049, 0.5838]], "relaxed_in": "r²SCAN+U (U = 2.5 eV on Fe and 1 eV on Cr)", "before_relaxation": {"source": "a calculated one from the Alexandria database", "space_group": "Cmcm", "cell": {"a": 3.777, "b": 9.955, "c": 9.897}, "sites": [["Fe", "8f", 0, 0.1401, 0.0626], ["Cr", "4c", 0, 0.8179, 0.25], ["O", "4c", 0, 0.2534, 0.25], ["O", "8f", 0, 0.0484, 0.6184], ["O", "8f", 0, 0.3045, 0.5829]]}}, "values": {"formation_energy_eV_per_atom": -1.761, "energy_above_hull_meV_per_atom": 82, "band_gap_eV": 0.89, "gap_is_direct": false, "least_direct_gap_eV": 0.92, "density_g_per_cm3": 4.55, "volume_Å3_per_atom": 11.11, "magnetic_order": "antiferromagnetic", "kind_of_order_is_decided_in_this_method": true, "net_moment_μB_per_formula_unit": 0.0, "dimensions_of_bonding": 3, "is_polar": false, "nearest_neighbours_Å": {"Cr–O": 1.81, "Fe–O": 1.93}, "neighbours": {"Fe": "6 O at 1.93 to 2.19 Å", "Cr": "6 O (2 at 1.81, 2 at 1.94 and 2 at 2.05 Å)", "O1": "2 Cr at 1.94 Å (142° apart) and 2 Fe at 2.16 Å", "O2": "1 Cr at 1.81 Å and 2 Fe at 1.94 and 2.01 Å", "O3": "3 Fe (2 at 1.93 and 1 at 2.19 Å) and 1 Cr at 2.05 Å"}, "shortest_distances_of_other_pairs_Å": {"Fe–Fe": 3.03, "Fe–Cr": 3.11, "Cr–Cr": 3.68}, "lowest_mixture_of_other_formulas": [{"formula": "Fe2O3", "space_group": "R-3c", "share_of_atoms": 0.625, "formation_energy_eV_per_atom": -1.703, "structure_is_from": "the Materials Project"}, {"formula": "CrO2", "space_group": "P4_2/mnm", "share_of_atoms": 0.375, "formation_energy_eV_per_atom": -2.077, "structure_is_from": "the Materials Project"}], "energy_above_that_mixture_meV_per_atom": 82}, "notes_on_the_results": {"notes": ["Through its 6 O, Fe shares edges with 3 Fe and 3 Cr, and corners with 3 Fe (Fe–O–Fe 115 to 145°) and 1 Cr. Through its 6 O, Cr shares edges with 6 Fe, and corners with 2 Fe and 2 Cr (Cr–O–Cr 142°).", "Another structure of this formula, one from the Materials Project in space group C2/c, lies 22 meV per atom below the crystal. That structure has a formation energy of −1.783 eV per atom and 10.1 Å³ per atom, and is listed with 16 atoms in its primitive cell. On its own mesh of k-points, that structure's gap is 0.7 eV in r²SCAN+U (a full calculation may find another magnetic order, and a gap that differs by about 1 eV).", "In its magnetic order, a distortion strains the crystal by up to 0.3% and shifts atoms by up to 0.01 Å, which is averaged out in the structure that is given.", "Occupations of the d shells' natural orbitals, out of 1 for each spin, with U = 1 eV on Cr and 2.5 eV on Fe: Fe, majority 1.00 × 2, 0.99 × 2, 0.98 and minority 0.26, 0.23, 0.15, 0.09, 0.08; Cr, majority 0.97 × 2, 0.40, 0.37, 0.34 and minority 0.33, 0.30, 0.21, 0.15, 0.14.", "The electrons with a U may settle in several states, and this is the lowest that a search found in this cell."]}, "run_times": {"relaxation_and_ground_state": ["The learned potential PET-OMat, first guess at the structure, which DFT may not use (16 atoms): 8 s on 4 vCPUs (Intel Xeon).", "r²SCAN+U single point, 15 runs (16 atoms): from 10 s (108 k-points, light settings) to 30 s (108 k-points, spin-polarised, light settings) on 4 vCPUs (AMD EPYC), summing to 5.3 min.", "r²SCAN+U single point, 32 runs (spin-polarised): from 8 s (32 atoms, 24 k-points, light settings) to 62 s (32 atoms, 120 k-points) on 16 vCPUs (AMD EPYC), summing to 9.5 min.", "r²SCAN+U search for the lowest filling of the orbitals, 2 runs (spin-polarised, light settings): 23 s (32 atoms, 12 k-points) and 5.8 min (16 atoms, 24 k-points) on 4 vCPUs (AMD EPYC).", "r²SCAN+U relaxation, 5 runs (spin-polarised): from 18 s (16 atoms, 108 k-points, 5 steps) to 3.1 min (32 atoms, 72 k-points, 12 steps) on 16 vCPUs (AMD EPYC), summing to 6.1 min.", "r²SCAN+U single point with band energies, 3 runs (32 atoms, 120 k-points, spin-polarised): from 30 s (bands at 15 k-points) to 77 s (bands at 240 k-points) on 16 vCPUs (AMD EPYC), summing to 2.5 min.", "Together these used 5.6 vCPU-hours."]}}